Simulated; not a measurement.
{"formula": "SrMnGe2", "space_group": "P2_1/m", "property": "magnetic ground state among collinear orders", "method": {"name": "r²SCAN", "program": "dft", "known_error": "On metals of V to Ni other than oxides and halides in our tests, it told rightly whether a magnet has a net moment or is an antiferromagnet in 82 of 96, made strong magnets' net moments 14% too large on average, and gave moments to 13 of 22 that have no magnetic order. Its competing phases and elements may have used any of our builds. Put on one zero, their energies agreed within 0.13 meV per atom in nine of ten, but about one magnetic run in fifty ended in another state."}, "notes": ["The moments are spins alone, and a site's is that within a sphere whose radius is about 0.4 of its atom's shortest bond.", "A label such as Ge2 counts that element's sites, in the structure's order.", "Plain r²SCAN's moments in the antiferromagnetic metals that we tested were about right where the measured ones are large, but 1 to 2 μB too high where those are about 2 μB or less. Plain r²SCAN also gives moments, small or large, to many metals that have no magnetic order."], "caution": "Some of these results are doubtful; see the notes after them.", "values": {"magnetic_order": "antiferromagnetic", "kind_of_order_is_decided_in_this_method": true, "net_moment_μB_per_formula_unit": 0.0, "site_moments_μB": {"Mn": [3.7, -3.7], "Ge2": [0.07, -0.07]}, "list_of_orders": [{"order": "the ground state's order (spins opposed in half of the Mn–Mn pairs at 3.91 Å, none at 4.38 Å, all at 4.71 Å and none at 6.86 Å)", "energy_meV_per_magnetic_atom": -15.6}, {"order": "spins opposed in half of the Mn–Mn pairs at 3.91 Å, none at 4.38 Å, all at 4.71 Å and all at 6.86 Å", "energy_meV_per_magnetic_atom": -1.7}, {"order": "parallel spins", "energy_meV_per_magnetic_atom": 0}, {"order": "spins opposed in none of the Mn–Mn pairs at 3.91 Å, none at 4.38 Å, none at 4.71 Å and all at 6.86 Å", "energy_meV_per_magnetic_atom": 1.6}, {"order": "spins opposed in all of the Mn–Mn pairs at 3.91 Å, none at 4.38 Å, none at 4.71 Å and none at 6.86 Å", "energy_meV_per_magnetic_atom": 88}]}, "structure": {"cell": {"a": 4.72, "b": 4.258, "c": 9.118, "beta": 102.98}, "sites": [["Sr", "2e", 0.0903, 0.25, 0.2031], ["Mn", "2e", 0.3477, 0.25, 0.6324], ["Ge", "2e", 0.4614, 0.25, 0.9193], ["Ge", "2e", 0.7897, 0.25, 0.5127]], "relaxed_in": "r²SCAN", "starting_structure": "a calculated one from the Alexandria database"}, "ground_state": {"method": "r²SCAN", "program": "dft", "energy_above_hull_meV_per_atom": 84}, "notes_on_the_results": {"notes": ["By their coarse meshes of k-points, the list's energies can be several meV off.", "The crystal's relaxation began in space group Cmcm with 8 atoms in the primitive cell, and didn't keep that symmetry.", "Spins are parallel out to 3.74 Å, and opposed in all of the Mn–Mn pairs at 4.19 Å and in none at 4.26 Å. The spins form (100) layers 1.4 to 3.2 Å apart, two up and two down.", "This is the lowest state found from eight collinear starts. The list's distances and energies, per Mn, are from rougher runs with fewer k-points, on the structure relaxed from parallel spins. With the two compared states relaxed and with the full k-points, this state lies 49 meV per Mn below parallel spins. The list leaves out further states, from +10.3 up.", "This order ends lower than in the list, after a relaxation that strains the crystal by up to 3.1% and shifts atoms by up to 0.16 Å."]}}